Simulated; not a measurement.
{"material": "amorphous Hf₆₂Al₂₇La₁₁ oxide", "nominal_atomic_percent": {"Al": 9.61, "Hf": 22.06, "La": 3.91, "O": 64.41}, "how_its_cells_were_made": "The learned potential PET-MAD-S 1.6 cooled 6 melts of about 103 atoms (starting temperature 4200 to 4400 K) at 93 to 96 K/ps, with its pressure corrected to DFT's, to 45% of their starting temperature, and then to 300 K in a few ps. VASP, in r²SCAN+rVV10 without spin, then relaxed each glass's atoms and volume at 0 K. Springs kept the hot anions from pairing. So fast a quench leaves more disorder than a real glass has, and the composition may really crystallise or unmix.", "cell": "Number 1 of 6. One cell's values scatter about the glass's.", "atoms_in_the_cell": {"Al": 10, "Hf": 22, "La": 4, "O": 65}, "structure": {"method": "A learned potential's quench, last relaxed in r²SCAN+rVV10 by our DFT code.", "cubic_cell_side_angstrom": 10.757, "positions_angstrom": {"Al": [[9.57, 9.0, 4.76], [6.76, 10.41, 3.02], [2.82, 7.51, 9.63], [7.9, 0.6, 5.71], [8.9, 3.97, 9.25], [2.64, 8.32, 4.87], [4.7, 5.09, 3.8], [7.85, 1.16, 0.35], [2.17, 2.29, 0.61], [3.21, 5.33, 0.87]], "Hf": [[4.36, 1.03, 6.43], [6.1, 6.29, 9.42], [0.76, 4.84, 7.97], [3.89, 3.8, 9.22], [10.64, 0.7, 2.49], [7.73, 6.67, 3.16], [7.12, 5.07, 6.37], [10.24, 4.02, 2.08], [0.78, 0.47, 6.05], [9.44, 6.11, 0.08], [3.46, 5.6, 6.64], [5.59, 9.57, 9.23], [6.58, 2.19, 8.48], [9.87, 3.13, 5.23], [2.44, 3.2, 3.7], [2.4, 0.12, 8.99], [4.94, 1.29, 0.6], [8.68, 9.08, 0.48], [3.45, 0.05, 3.49], [7.26, 2.94, 3.21], [10.68, 6.33, 5.1], [10.18, 1.25, 9.49]], "La": [[1.06, 8.1, 2.03], [8.97, 8.43, 7.98], [4.96, 8.22, 1.57], [5.95, 8.31, 5.76]], "O": [[0.35, 0.07, 8.06], [6.43, 0.59, 9.93], [6.76, 2.08, 1.44], [3.64, 7.56, 6.07], [7.21, 6.63, 7.67], [9.98, 7.93, 10.18], [8.87, 10.38, 9.68], [0.08, 5.92, 1.57], [9.47, 2.43, 3.29], [6.59, 1.06, 6.78], [9.76, 4.03, 0.17], [4.29, 10.15, 0.05], [9.9, 5.63, 8.9], [7.65, 3.82, 7.9], [1.72, 10.7, 2.45], [10.47, 3.06, 8.54], [5.14, 10.71, 2.38], [7.86, 3.51, 5.16], [6.84, 8.2, 10.28], [5.39, 5.63, 5.49], [7.33, 0.95, 4.04], [5.7, 6.35, 2.93], [4.55, 7.77, 9.3], [2.29, 6.09, 8.8], [8.29, 7.26, 1.35], [2.41, 3.98, 0.02], [10.34, 8.14, 6.13], [3.25, 4.54, 4.94], [3.39, 1.77, 10.0], [10.02, 4.75, 6.39], [10.38, 10.47, 4.29], [0.96, 2.17, 4.93], [4.67, 5.38, 10.64], [8.1, 6.34, 5.14], [2.53, 3.89, 7.67], [2.41, 1.07, 7.11], [7.52, 10.43, 1.43], [5.54, 2.95, 10.05], [2.03, 9.03, 9.43], [4.25, 10.48, 8.02], [7.68, 5.29, 10.14], [8.31, 2.24, 9.68], [3.46, 8.68, 3.28], [2.12, 9.97, 5.18], [6.82, 8.67, 3.38], [9.57, 1.34, 0.85], [0.28, 4.53, 3.97], [8.3, 4.72, 2.62], [1.44, 7.27, 4.16], [3.5, 1.74, 4.63], [9.63, 7.64, 3.64], [1.05, 2.65, 2.05], [6.75, 9.2, 7.7], [3.31, 4.84, 2.54], [1.42, 5.97, 6.4], [1.15, 1.09, 10.47], [4.8, 2.64, 7.59], [5.52, 3.57, 3.58], [8.18, 9.62, 5.63], [2.81, 7.08, 0.66], [4.86, 10.3, 5.09], [10.14, 9.66, 1.71], [3.44, 1.96, 1.92], [4.97, 5.21, 8.05], [9.47, 1.36, 6.19]]}}, "density": {"method": "The volume that VASP's r²SCAN+rVV10 gave after the learned potential's quench.", "known_error": "It was 4% from the measured density (root mean square) in 45 oxide glasses and dense films.", "g_per_cm3": 7.73}, "thermal_conductivity": {"method": "Calculated by the harmonic theory of Allen and Feldman, in r²SCAN+rVV10 without spin, by our plane-wave PAW DFT code. That relaxed the cell's atoms again at its volume, to 0.003 eV/Å, and found its force constants by perturbation theory, at 500 eV and Γ. They were interpolated to 4×4×4 wavevectors, with the long-ranged forces of the Born charges. A mode's diffusivity sums its couplings to the others by the heat flux, and we gave that sum's delta function a Gaussian's standard deviation of 1.2 meV, which is four spacings of the lower half of the modes. The modes have Bose–Einstein statistics, and the structure is frozen at every temperature. Anharmonicity, the long free paths of sound waves, any electrons' heat and a film's interfaces are left out.", "known_error": "It usually reads low, and it failed its check on films. For about 55 bulk oxide glasses at room temperature, it gave a median 0.8 of the measured value, and 0.65 to 1.1 for eight in ten. About a quarter of those were measured as diffusivities, which we multiplied by our own heat capacities. For 19 oxide and nitride films the median was 0.8 too, but that range was 0.5 to 1.6, and it predicted the changes between one laboratory's films no better than assuming none. In–Zn and In–Ga–Zn oxides read 0.45 to 0.75, and no oxide of Hf or Zr could be checked. Other temperatures are nearly unchecked, and the cold values can be much lower still, as Si₃N₄'s was at 100 K.", "at_300_k_w_per_m_k": 0.812, "along_x_y_and_z_at_300_k_w_per_m_k": [0.798, 0.833, 0.805], "by_temperature_w_per_m_k": {"100 K": 0.379, "150 K": 0.533, "200 K": 0.655, "250 K": 0.746, "300 K": 0.812, "400 K": 0.896, "500 K": 0.944, "600 K": 0.973}}, "dielectric_response": {"method": "Perturbation theory in r²SCAN+rVV10 by our DFT code, on a shifted 2×2×2 mesh, with the ions' part from the harmonic modes at Γ. One soft mode can dominate that part in a cell.", "known_error": "These weren't themselves checked against measurements. In 356 oxide cells both constants were a median 2% above those of a method in VASP, whose static constant erred by about 25% against measured oxides. That one was 1.6 to 1.8 times too high for five of nine films with much La or Zr, and only 0.4 to 0.6 of the four highest measured constants, those of Nb₂O₅, SrTa₂O₆, LaLuO₃ and a bismuth borate.", "electronic_dielectric_constant": 3.99, "static_dielectric_constant": 24.5, "mean_born_charges_e": {"Al": 2.97, "Hf": 4.87, "La": 4.24, "O": -2.37}}, "run_times": ["r²SCAN+rVV10 relaxation, perturbation theory with a field and Allen–Feldman sums in our DFT code (101 atoms): 760 s on 16 vCPUs (AMD EPYC)."]}